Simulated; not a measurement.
{"what": "the Hf 4f, Ta 4f, N 1s and O 1s XPS lines at a defect", "defect": "a vacancy of O", "place": "2.0 Å from the electrode's outer plane at interface 1", "stack": "monoclinic HfO₂(001) between TaN(001) electrodes", "series": ["XPS lines: A vacancy of O (3-fold in the interior), in a stack of monoclinic HfO₂(001) between TaN(001) electrodes, by its depth", "XPS lines: A vacancy of O at the interface, for monoclinic HfO₂ between electrodes, by the electrode", "XPS lines: A vacancy of O (4-fold in the interior), in a stack of monoclinic HfO₂(001) between TaN(001) electrodes, by its depth"], "model": "The clean cell has 310 atoms and an area of 132 Å², with sides of 11.5 and 11.6 Å. It repeats the electrode and the oxide with no vacuum, so it's a shorted capacitor with two interfaces, whose outer planes of metal are 19.0 Å apart. The electrode is 5 atomic planes of stoichiometric rock-salt TaN(001). It's strained by +3.4% and +2.0% in the plane, to fit the oxide, which has r²SCAN's lattice. The oxide has its exact formula, with no further oxygen for the electrode. From interface 1 to 2, its planes of 10 cations have 12, 18, 20, 20, 20, 19 and 11 O atoms before, between and after them. The electrode has drawn O outwards, so that the oxide's outer layers are rebuilt and have O vacancies of their own. The learned potential PET-MAD annealed its faces from 2200 K, with springs that kept the electrode whole and the layers from mixing. r²SCAN took the lowest of 2 such stacks, tried 28 local disturbances on it (none of the last round lowered it by over 0.06 eV), and relaxed its atoms and period. It is one model, and a real interface has many structures. ", "method": "XPS binding energies by ΔSCF in VASP 6.6.1, with plane waves to 420 eV and PAW potentials, in the meta-GGA r²SCAN, the meta-GGA LAK and the GGA PBEsol, each self-consistent. A binding energy is the total energy with one core electron taken from one atom, less the ground state's, with the atoms held. The valence electrons relax about the hole. The hole is spherical and has no spin, and the other core electrons are frozen, so there are no multiplets, spin–orbit splittings, satellites or widths. The structures were relaxed beforehand in our DFT code's r²SCAN. The runs have the one k-point (¼, ¼, 0), 0.2 eV of Gaussian smearing and no spin. The electron goes to the Fermi level, so the cell stays neutral. The hole's periodic images are removed by this study's own model of a Gaussian charge between grounded plates, with the oxide's calculated optical permittivity. The metal's electrons screen the hole, partly on its own atom, whose gain is counted in the bands within about 1 eV of the Fermi level. Holes are made only in the metal and within about 5.5 Å of it, since in so small a cell a further one and its images can pull the oxide's conduction band down to the Fermi level. The defect has the lowest form that a search found near its site, from starts that were built by rule or proposed by learned potentials. It's named as it was built, and its bonds show what it became. Only a few of the added and near atoms have a hole. Most near ones were picked for a bond to an added atom or for the largest change of their potential in our DFT code, so they aren't typical. The Fermi level sets its charge. Its own images are removed by that model too, with the static permittivity and a charge that is fitted to the far atoms' levels. The PAW files are Hf_sv_GW, N, O and Ta_sv_GW. Where mixing didn't settle, a run went on by direct minimisation, and any error from FEXCP is that first try's.", "known_errors": "Against measurements, this study's HSE06 values (r²SCAN's at metals) were off on average by 0.32 eV (28.4%) in 55 shifts of atoms at interfaces or defects (with the right sign in 50 of the 51 of 0.3 eV or more), 0.33 eV (12.1%) in 16 shifts between layers (with the right sign in 16 of the 16 of 0.3 eV or more) and 0.42 eV (42% of a typical shift of 1 eV) in 38 lines counted from another element's or from a metal's Fermi level. Our marks are 25% with nine right signs in ten for each of the first two groups, and 0.5 eV for the third. By those, the first misses. Without GeO₂'s values, whose miss led us to change Ge's PAW file, the first group was 0.29 eV (26.6%) off, and the first misses. 49 more measured values have no calculated one. A measured peak's assignment to a bonding is itself often inferred, and some were measured on another shell, as Ga's and Ge's 3d. Of the shifts in the first two groups, O's 12 were 0.50 eV (32.1%) off. As a test of the frozen core, HSE06's shifts between gas molecules were set against all-electron ΔSCF in PySCF: Hf 4f was, on average over 3 shifts, 0.29 eV (21%) too large; Ta 4f was, in one shift, 0.02 eV (1%) too small; N 1s was, on average over 5 shifts, 0.07 eV (2%) off; O 1s was, on average over 15 shifts, 0.02 eV (1%) off. The oxide's binding energies include this model's interface dipole, and are probably too high: against 18 measurements, such stacks' barriers for electrons in our DFT code's HSE06 were 0.8 eV off on average (25%) with oxidised interfaces and 1.3 eV (42%) with stoichiometric ones, mostly too low. In r²SCAN, in two stacks on Ru, a 4 × 4 mesh of k-points lowered the metal's line by 0.12 to 0.13 eV, which can be most of a metal atom's shift, and six of the oxide's by up to 0.06 eV (6% of a shift of 1 eV). In four stacks, twice the area moved eight of the oxide's lines by −0.07 to +0.12 eV. It raised most those whose hole draws part of an electron into the oxide, as happens where the barrier is low. ", "notes": ["With the defect, N121 lies 2.4 Å from its own site in the clean stack; N121 has moved onto the site of O132.", "The electrode has drawn O outwards, so that the oxide's outer layers are rebuilt and have O vacancies of their own. ", "No value is given where the hole and its periodic images pull an empty level of the oxide down to the Fermi level, and so draw electrons from the metal, which sudden photoemission need not do. That is so in r²SCAN, LAK and PBEsol for Hf266 in the clean stack and Hf173 in the clean stack.", "A hole within 3.5 Å of the metal can take much of an electron from it. Its value is then that of this well-screened state, which lies up to about 1 eV under the poorly screened one, may hold only part of the line's intensity, and doesn't count in a mean line. That is so in r²SCAN, LAK and PBEsol for Hf292 in the clean stack, Hf142 in the clean stack and Hf142 with the defect."], "conventions": "A shift is positive where the binding energy is higher, and counts from a layer's mean line in the clean stack: Hf 4f and O 1s from that of the monoclinic HfO₂(001) and Ta 4f and N 1s from that of the electrode. A mean line is that of the layer's regular inner atoms, with their mean initial state and the mean screening of up to three of them. In the oxide they are those 3 to 5.5 Å from the metal, which screens them more than it would a thick film, and so unevenly that this zero is uncertain by a few tenths of an eV. A shift's initial-state part is that of the core's Kohn–Sham level in the ground state, and its final-state part is the rest, which comes from how the hole is screened. Each binding energy is calculated as a difference from the same line in a gas, and put on an absolute scale by the measured N 1s at 405.56 eV in NH₃ (as given in Huang, J. Chem. Theory Comput., 20, 7990, 2024) and O 1s at 539.9 eV in H₂O (as given in Huang, J. Chem. Theory Comput., 20, 7990, 2024). A shift uses no measured value. Bader charges are our DFT code's, in r²SCAN, without the hole. Atoms keep their numbers in the clean stack. A depth counts from the plane that divides two layers, which an interface's own atoms can lie on either side of. Added atoms follow the last. A change is an atom's binding energy with the defect, less its own in the clean stack. Places in Å count from the defect's centre, with z across the layers.", "mean_lines_of_the_clean_stack": [{"line": "Ta 4f", "layer": "electrode", "inner_atoms": 15, "of_which_a_hole_counts_in_the_mean": 1, "shift_eV": "the zero", "Ta 4f binding energy from the Fermi level, less that of gaseous TaF₅ from the vacuum, eV": {"r²SCAN": -11.95, "LAK": -11.87, "PBEsol": -11.5}, "standard_deviation_of_their_initial_state_shifts_in_PBEsol_eV": 0.22}, {"line": "N 1s", "layer": "electrode", "inner_atoms": 13, "of_which_a_hole_counts_in_the_mean": 1, "shift_eV": "the zero", "N 1s binding energy from the Fermi level, eV": {"r²SCAN": 397.71, "LAK": 397.64, "PBEsol": 398.01}, "standard_deviation_of_their_initial_state_shifts_in_PBEsol_eV": 0.23}, {"line": "Hf 4f", "layer": "monoclinic HfO₂(001)", "inner_atoms": 15, "of_which_a_hole_counts_in_the_mean": 0, "shift_eV": "the zero", "standard_deviation_of_their_initial_state_shifts_in_PBEsol_eV": 0.36}, {"line": "O 1s", "layer": "monoclinic HfO₂(001)", "inner_atoms": 36, "of_which_a_hole_counts_in_the_mean": 3, "shift_eV": "the zero", "O 1s binding energy from the Fermi level, eV": {"r²SCAN": 531.67, "LAK": 531.7, "PBEsol": 531.68}, "standard_deviation_of_their_initial_state_shifts_in_PBEsol_eV": 0.31, "part of the line that is screening by the other layers, in the continuum model, eV": -0.33}], "the_same_atoms_in_the_clean_stack": [{"atom": "Hf142", "place": "2.9 Å into the monoclinic HfO₂(001) from the electrode's outer plane at interface 1", "bonds_angstrom": {"O136": 1.936, "O151": 1.995, "O132": 1.999, "O157": 2.047, "O162": 2.17}, "bader_charge": 2.58, "Hf 4f binding energy from the Fermi level, less that of gaseous HfF₄ from the vacuum, eV": {"r²SCAN": -8.76, "LAK": -8.62, "PBEsol": -8.7}, "its_gain_of_electrons_with_the_hole_in_r²SCAN": 0.65}, {"atom": "Ta129", "place": "in the electrode's outer plane at interface 1", "bonds_angstrom": {"N121": 2.055, "N122": 2.122, "O132": 2.14, "N99": 2.143, "N127": 2.201}, "bader_charge": 2.14, "Ta 4f shift, eV": {"r²SCAN": 0.4, "LAK": 0.41, "PBEsol": 0.34}, "parts_of_PBEsol's_shift_eV": {"initial_state": 0.31, "final_state": 0.03}, "Ta 4f binding energy from the Fermi level, less that of gaseous TaF₅ from the vacuum, eV": {"r²SCAN": -11.55, "LAK": -11.45, "PBEsol": -11.16}}, {"atom": "N121", "place": "in the electrode's outer plane at interface 1", "bonds_angstrom": {"Ta129": 2.055, "Ta101": 2.155, "Ta125": 2.195, "Ta124": 2.204}, "bader_charge": -1.65, "N 1s shift, eV": {"r²SCAN": -0.59, "LAK": -0.59, "PBEsol": -0.62}, "parts_of_PBEsol's_shift_eV": {"initial_state": -0.59, "final_state": -0.03}, "N 1s binding energy from the Fermi level, eV": {"r²SCAN": 397.11, "LAK": 397.05, "PBEsol": 397.39}}, {"atom": "O162", "place": "4.6 Å into the monoclinic HfO₂(001) from the electrode's outer plane at interface 1", "bonds_angstrom": {"Hf177": 2.12, "Hf171": 2.122, "Hf142": 2.17, "Hf147": 2.194}, "bader_charge": -1.38, "O 1s shift, eV": {"r²SCAN": 0.67, "LAK": 0.68, "PBEsol": 0.64}, "parts_of_PBEsol's_shift_eV": {"initial_state": 0.45, "final_state": 0.19}, "O 1s binding energy from the Fermi level, eV": {"r²SCAN": 532.34, "LAK": 532.37, "PBEsol": 532.31}, "its_gain_of_electrons_with_the_hole_in_r²SCAN": 0.01}], "with_the_defect": [{"place": "2.0 Å into the monoclinic HfO₂(001) from the electrode's outer plane at interface 1", "new_bonds_angstrom": {"N111–Ta129": 2.53, "N121–Hf142": 2.02, "N121–Hf147": 2.08}, "broken_bonds_angstrom": {"Ta101–N121": 4.11, "N121–Ta124": 4.22, "N121–Ta125": 3.43}, "atoms_with_a_hole": [{"atom": "Hf142", "which": "2.0 Å from the defect's centre", "place": "2.9 Å into the monoclinic HfO₂(001) from the electrode's outer plane at interface 1", "bonds_angstrom": {"O136": 1.942, "O151": 2.0, "N121": 2.018, "O157": 2.065, "O162": 2.159}, "bader_charge": 2.54, "Hf 4f binding energy from the Fermi level, less that of gaseous HfF₄ from the vacuum, eV": {"r²SCAN": -8.95, "LAK": -8.77, "PBEsol": -8.92}, "its_gain_of_electrons_with_the_hole_in_r²SCAN": 0.46, "change_eV": {"r²SCAN": -0.19, "LAK": -0.16, "PBEsol": -0.23}, "parts_of_PBEsol's_change_eV": {"initial_state": -0.4, "final_state": 0.17}}, {"atom": "Ta129", "which": "2.0 Å from the defect's centre", "place": "in the electrode's outer plane at interface 1", "bonds_angstrom": {"N121": 1.971, "N122": 2.204, "N127": 2.221, "N99": 2.264, "N111": 2.526}, "bader_charge": 1.78, "Ta 4f shift, eV": {"r²SCAN": 0.34, "LAK": 0.35, "PBEsol": 0.3}, "parts_of_PBEsol's_shift_eV": {"initial_state": 0.29, "final_state": 0.01}, "Ta 4f binding energy from the Fermi level, less that of gaseous TaF₅ from the vacuum, eV": {"r²SCAN": -11.6, "LAK": -11.51, "PBEsol": -11.2}, "change_eV": {"r²SCAN": -0.05, "LAK": -0.06, "PBEsol": -0.04}, "parts_of_PBEsol's_change_eV": {"initial_state": -0.03, "final_state": -0.01}}, {"atom": "N121", "which": "0.2 Å from the defect's centre", "place": "1.9 Å into the monoclinic HfO₂(001) from the electrode's outer plane at interface 1", "bonds_angstrom": {"Ta129": 1.971, "Hf142": 2.018, "Hf147": 2.08}, "bond_angles_degrees": [102, 125, 133], "bader_charge": -1.71, "N 1s shift, eV": {"r²SCAN": -1.09, "LAK": -1.07, "PBEsol": -1.19}, "parts_of_PBEsol's_shift_eV": {"initial_state": -1.41, "final_state": 0.22}, "N 1s binding energy from the Fermi level, eV": {"r²SCAN": 396.62, "LAK": 396.56, "PBEsol": 396.82}, "its_gain_of_electrons_with_the_hole_in_r²SCAN": -0.01, "change_eV": {"r²SCAN": -0.49, "LAK": -0.48, "PBEsol": -0.57}, "parts_of_PBEsol's_change_eV": {"initial_state": -0.82, "final_state": 0.25}}, {"atom": "O162", "which": "2.6 Å from the defect's centre", "place": "4.6 Å into the monoclinic HfO₂(001) from the electrode's outer plane at interface 1", "bonds_angstrom": {"Hf177": 2.115, "Hf171": 2.118, "Hf142": 2.159, "Hf147": 2.209}, "bader_charge": -1.39, "O 1s shift, eV": {"r²SCAN": 0.62, "LAK": 0.62, "PBEsol": 0.6}, "parts_of_PBEsol's_shift_eV": {"initial_state": 0.4, "final_state": 0.2}, "O 1s binding energy from the Fermi level, eV": {"r²SCAN": 532.29, "LAK": 532.32, "PBEsol": 532.27}, "its_gain_of_electrons_with_the_hole_in_r²SCAN": 0.0, "change_eV": {"r²SCAN": -0.06, "LAK": -0.05, "PBEsol": -0.04}, "parts_of_PBEsol's_change_eV": {"initial_state": -0.05, "final_state": 0.01}}], "near_atoms_angstrom": {"N121": [0.2, 0.0, -0.15], "Hf147": [0.15, 1.57, 1.21], "Hf142": [1.07, -1.46, 0.93], "Ta129": [-0.66, 0.02, -1.93], "O162": [0.62, -0.12, 2.56], "O153": [-1.83, 1.21, 1.56], "O138": [-2.38, -1.82, -0.02], "N127": [-0.36, -2.17, -2.05], "N122": [-1.45, 2.08, -1.9], "O137": [0.75, 3.11, 0.02], "Hf144": [-3.29, 0.05, 0.37], "O157": [-0.2, -2.6, 2.1], "O151": [2.89, -0.93, 1.55], "O136": [1.82, -2.98, -0.02], "O156": [2.11, 1.93, 2.02], "Ta125": [0.55, 2.76, -2.16], "Ta128": [1.92, -2.16, -2.14]}, "PBEsol's initial-state changes of the near atoms' lines, with no hole, eV": {"N121 1s": -0.82, "Hf147 4f": -0.23, "Hf142 4f": -0.4, "Ta129 4f": -0.03, "O162 1s": -0.05, "O153 1s": 0.05, "O138 1s": -0.01, "N127 1s": -0.08, "N122 1s": -0.11, "O137 1s": -0.15, "Hf144 4f": -0.02, "O157 1s": -0.09, "O151 1s": -0.08, "O136 1s": -0.07, "O156 1s": -0.05, "Ta125 4f": -0.25, "Ta128 4f": 0.05}}], "agreement_of_the_functionals_on_the_changes": {"margin": 0.1, "all methods": {"on_each_atom's_sign": {"agree": 2, "disagree": 0, "too_close_to_tell": 2}, "on_each_pair's_order": {"agree": 4, "disagree": 0, "too_close_to_tell": 2}}, "LAK against r²SCAN": {"on_each_atom's_sign": {"agree": 2, "disagree": 0, "too_close_to_tell": 2}, "on_each_pair's_order": {"agree": 4, "disagree": 0, "too_close_to_tell": 2}, "mean_difference": 0.01, "mean_absolute_difference_as_percent_of_the_mean_size": 7.6, "mean_absolute_difference_in_changes_between_atoms_as_percent_of_their_mean_size": 8.3}, "PBEsol against r²SCAN": {"on_each_atom's_sign": {"agree": 2, "disagree": 0, "too_close_to_tell": 2}, "on_each_pair's_order": {"agree": 5, "disagree": 0, "too_close_to_tell": 1}, "mean_difference": -0.0225, "mean_absolute_difference_as_percent_of_the_mean_size": 19.0, "mean_absolute_difference_in_changes_between_atoms_as_percent_of_their_mean_size": 24.1}}, "median minutes for one hole on 32 CPUs, with each functional starting from the last one's orbitals": {"PBEsol": 17.3, "r²SCAN": 11.4, "LAK": 15.3}, "run_times": ["single points of the ground state in VASP, in PBEsol, then r²SCAN, then LAK, 2 runs (309 to 310 atoms): 1,405 to 1,639 s each on 32 vCPUs (AMD EPYC).", "single points with a core hole in VASP, in PBEsol, then r²SCAN, then LAK, 16 runs (309 to 310 atoms): 1,599 to 6,089 s each on 32 vCPUs (AMD EPYC, Intel Xeon)."]}